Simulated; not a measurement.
{"property": "binding of a point defect to a dislocation", "host": "GaAs", "host_structure": "zinc-blende", "dislocation": "Lomer edge dislocation", "burgers_vector": "1/2⟨110⟩, 4.01 Å long", "line": "⟨110⟩", "glide_plane": "{001}", "core": "Ga core", "form": "5/7 ring (rings as seen along the line)", "defect": "Sb in place of As", "series": ["Substitutes for As, and its vacancy, at the Lomer edge dislocation (Ga core) in GaAs, by defect", "Sb in place of As at the dislocations of GaAs, by dislocation"], "definition": "The defect's energy in the perfect crystal less that at its best place found at the core, each over the same cell without it, so that a positive value means attraction. The defect is defined by the atoms added and removed, and may take any shape. The main value has the Fermi level 47% of the way up each method's own gap, which is about as near to the middle as the clean cores stay neutral in HSE06, and on each side the charge that HSE06 makes stable there, among those found. The cores' own bands keep their filling.", "cell": "A periodic cell of 560 atoms, 16.0 Å long along the line, has two straight dislocations of opposite sign. Each lies 20 Å from the nearest other, and the cell was strained to cancel its mean stress, except along the line. The two cores are chemically unlike, and can carry opposite charges, which shifts each one's electrostatic potential. One dislocation takes the defect.", "method": "Plane-wave PAW DFT in our DFT code, at 0 K, with no vibrations or spin–orbit coupling. Every run has a cutoff of 330 eV (the middle of its fade, and below the program's default for many elements), with our DFT code's larger frozen core for As, and Gaussian smearing of 0.01 eV. r²SCAN relaxed the structures, at its own lattice. The values in HSE06 and a dielectric-dependent r²SCAN hybrid (8.6% exact exchange, which is 1/ε∞ in r²SCAN) are single points on those. Each supercell's energy follows our DFT code's search for lower electronic states, magnetic ones included. The reference is a perfect supercell of 576 atoms with the same length along the line. Forces are under 0.02 eV/Å, at the k-point (¼, ¼, ¼). Charged cells have Kumagai and Oba's correction, with r²SCAN's static permittivity (a mean of 13.7), and the two cells are aligned by the potential at the atoms farthest from the cores. A charge counts only where our own test finds its carriers bound to the defect, and not spread through the cell or along a core. A carrier that only a hybrid's own relaxation would trap is missed.", "search": "At the core the learned potential PET-MAD made 55 relaxations, from unlike sites and from random leaps. At each charge of the main search another learned potential relaxed 34 starts. DFT relaxed 14 structures: the lowest of those and some sites picked for their strain or bonding, and at other charges its own lowest and some with a bond opened. The perfect crystal was searched likewise, with 3 in DFT.", "known_errors": "This kind of calculation missed its small check against measurements. In Si, r²SCAN binds neutral O 44% and neutral B 90% more strongly than measured, and neutral Au 53% more weakly, though measurements average over sites. A weaker check of sites, mostly against images of nitride alloys, passed with 9 of 10: in eight cases in GaN, AlN and diamond (four from one experiment) r²SCAN puts the solute on the observed side of the core, as its size alone would, and in GaN it picks the dislocation that gathers more Al, but not the one that gathers more Mg. Binding energies in other hosts, and the charge levels, are unchecked. In 15 repeats, a cell with 1.8 times the atoms changed r²SCAN's binding by 0.025 eV (3%) on average, and by up to 0.08 eV (20%) for a charged dopant in GaAs. In 5, a longer line changed it by 0.016 eV (1%) on average. In 29 random cases, two searches from different seeds, one twice as wide and neither with exchanges of atoms, gave main values within 0.05 eV in 25. For a vacancy and an interstitial in SiC they differed by 0.6 and 0.7 eV (19 and 66%). In 6 cases the energy at some charge differed by over 0.1 eV, so the other charges and the levels are less sure. On 67 bindings in 14 semiconductors, r²SCAN in VASP differed by 0.024 eV (2%) on average, and at most by 0.18 eV (43%), for Cu in InP. That leaves out five in which VASP ended in another spin state, and those in which it gave no value. In 58 tests of r²SCAN, PBEsol and RPBE on small cells, these settings gave forces within 0.5% of those at 600 eV with the default cores.", "doubts": ["Some of these results are doubtful; see the notes after them."], "charge": {"at_the_core": 0, "in_the_perfect_crystal": 0}, "binding_energy_eV": {"r²SCAN": 0.76, "HSE06": 0.75, "dielectric-dependent r²SCAN hybrid": 0.77}, "agreement": "All find attraction. They span 0.02 eV, or 3% of their mean size.", "by_charge": {"+2": {"r²SCAN at the core": "4 Ga at 2.67–2.80 Å, 0.0 μB, but not stable while the clean core is neutral, so the core itself may hold these carriers", "r²SCAN in the perfect crystal": "leaves holes in a band"}, "0": {"r²SCAN at the core": "4 Ga at 2.67–2.81 Å, 0.0 μB", "r²SCAN in the perfect crystal": "4 Ga at 2.59 Å, 0.0 μB", "binding_eV": {"r²SCAN": 0.76, "HSE06": 0.75}}, "−2": {"r²SCAN at the core": "leaves electrons in a band", "r²SCAN in the perfect crystal": "leaves electrons in a band"}}, "charge_levels": {"about": "Transitions between the charges that count, in eV above the perfect crystal's valence edge, so with no shallow, hydrogen-like ones. HSE06 has only the charges that r²SCAN makes stable in or near its gap, at the core or in the crystal. The core's are given only within the window in which the clean core stays neutral, as judged by the clean array's bands and by opening a bond to trap two carriers.", "r²SCAN": {"crystal's_gap": 0.96, "in_the_perfect_crystal": "none found", "window": [0.24, 0.37], "at_the_core": "none found", "binding_eV_with_the_Fermi_level_at_the_window's_ends": [0.76, 0.76]}, "HSE06": {"crystal's_gap": 1.36, "in_the_perfect_crystal": "none found", "window": [0.28, 0.69], "at_the_core": "none found", "binding_eV_with_the_Fermi_level_at_the_window's_ends": [0.75, 0.75]}}, "by_place": {"about": "r²SCAN's binding at each unlike place that it relaxed, with the charge 0 there and in the perfect crystal. ", "columns": ["x from the core's middle (Å)", "y", "the clean site's volume (% over the crystal's)", "nearest atoms", "binding (eV)"], "rows": [[0.0, 2.6, 23.7, "4 Ga at 2.67–2.81 Å", 0.76], [-4.4, 3.0, 4.9, "4 Ga at 2.61–2.71 Å", 0.27], [-2.9, 0.1, 2.6, "4 Ga at 2.55–2.71 Å", 0.17], [9.9, -8.3, -0.1, "4 Ga at 2.57–2.60 Å", -0.01, "between the dislocations"], [0.0, -5.8, -7.2, "4 Ga at 2.52–2.54 Å", -0.41]]}, "structures_in_r²SCAN": {"about": "Of the main states. Atoms are given in Å from the guest, with z along the line, and at the core y normal to {001}. The crystal's nearest neighbours are 2.45 Å apart. A Löwdin charge depends on its basis, and suits only a comparison of the two places.", "clean_core": {"period_ang": 4.01, "in_8.02_ang_of_line": {"rings_of_3_4_5_or_7_atoms": {"5": 4, "7": 4}, "atoms_without_their_four_usual_neighbours": {"Ga bonded to 3 As and 1 Ga": 4}}, "shortest_and_longest_bonds_ang": {"Ga–As": [2.37, 2.71], "Ga–Ga": [2.43, 2.44]}, "least_and_greatest_bond_angle_deg": [98, 133]}, "at_the_core": {"ang_from_the_core's_middle": 2.6, "side": "away from the extra half-plane (stretched)", "clean_site's_Voronoi_volume_percent_over_the_crystal's": 23.7, "clean_site's_neighbours": {"Ga": 4}, "electron's_potential_energy_at_the_clean_site_over_the_far_atoms'_eV": -0.01, "nearest_atoms": "4 Ga at 2.67–2.81 Å", "ang_off_its_site": 0.06, "host_atoms_that_moved_over_0.3_bonds": 0, "Lowdin_charge_e": 0.18, "moment_added_to_the_cell_muB": 0.0, "atoms": ["Sb 0.00 0.00 0.00", "Ga 0.00 1.65 2.09", "Ga 0.00 1.65 -2.10", "Ga -2.55 -1.20 0.00", "Ga 2.55 -1.20 0.00", "As 0.00 0.07 4.04", "As 0.00 0.07 -4.04", "As 2.05 3.19 2.02", "As -2.05 3.19 -2.02", "As 2.05 3.19 -2.02", "As -2.05 3.19 2.02", "As 2.90 -2.54 2.02", "As 2.90 -2.54 -2.03", "As -2.91 -2.54 2.02", "As -2.91 -2.54 -2.02"]}, "in_the_perfect_crystal": {"nearest_atoms": "4 Ga at 2.59 Å", "ang_off_its_site": 0.0, "host_atoms_that_moved_over_0.3_bonds": 0, "Lowdin_charge_e": 0.22, "moment_added_to_the_cell_muB": 0.0, "relaxation_volume_from_the_cell's_pressure_ang3": 11.3, "atoms": ["Sb 0.00 0.00 0.00", "Ga -1.22 0.86 -2.11", "Ga -1.22 0.86 2.11", "Ga 0.00 -2.59 0.00", "Ga 2.44 0.86 0.00", "As 0.00 0.00 -4.04", "As 0.00 0.00 4.04", "As 3.51 0.00 -2.02", "As 1.17 -3.31 -2.02", "As 3.51 0.00 2.02", "As 1.17 -3.31 2.02", "As 2.34 3.31 0.00", "As -2.34 -3.31 0.00", "As -3.51 0.00 -2.02", "As -1.17 3.31 -2.02", "As -1.17 3.31 2.03", "As -3.51 0.00 2.03"]}}, "notes_on_the_results": {"doubts": ["In r²SCAN the clean cell would itself take up charge at that Fermi level, so the neutral line isn't the true reference there.", "So whatever happens over about 5 Å from a core may owe more to the cell than to a lone dislocation."]}, "run_times": ["r²SCAN relaxation of the host alone in the dipole's cell, with a search for lower electronic states, in our DFT code (560 atoms): 49 s on one H200.", "a search of a defect's sites and shapes, with the learned potential PET-MAD, 2 runs (560 to 576 atoms): 132 to 153 s each on 16 vCPUs (AMD EPYC, Intel Xeon).", "r²SCAN relaxation of the defect in the dipole's cell, with a search for lower electronic states, in our DFT code, 14 runs (560 atoms): 44 to 73 s each on one H100.", "relaxations with a learned potential, and not DFT, 6 runs (560 to 576 atoms): 3 to 4 s each on one shared H100.", "r²SCAN relaxation of the host after the guest has left, in the dipole's cell, with a search for lower electronic states, in our DFT code (560 atoms): 61 s on one H100.", "HSE06 single point of the defect in the dipole's cell, with a search for lower electronic states, in our DFT code, 2 runs (560 atoms): 91 to 92 s each on one H100.", "HSE06 single point of the host alone in the dipole's cell, with a search for lower electronic states, in our DFT code (560 atoms): 83 s on one H200.", "r²SCAN relaxation of carriers that the clean core traps, in the dipole's cell, with a search for lower electronic states, in our DFT code, 2 runs (560 atoms): 45 to 52 s each on one H200.", "HSE06 single point of carriers that the clean core traps, in the dipole's cell, with a search for lower electronic states, in our DFT code (560 atoms): 82 s on one H200.", "dielectric-dependent r²SCAN hybrid single point of the defect in the dipole's cell, with a search for lower electronic states, in our DFT code (560 atoms): 119 s on one H100.", "dielectric-dependent r²SCAN hybrid single point of the host alone in the dipole's cell, with a search for lower electronic states, in our DFT code (560 atoms): 116 s on one H200.", "r²SCAN relaxation of the host alone in the perfect supercell, with a search for lower electronic states, in our DFT code (576 atoms): 41 s on one H100.", "r²SCAN relaxation of the defect in the perfect supercell, with a search for lower electronic states, in our DFT code, 3 runs (576 atoms): 44 to 60 s each on one H100.", "HSE06 single point of the defect in the perfect supercell, with a search for lower electronic states, in our DFT code (576 atoms): 100 s on one H100.", "HSE06 single point of the host alone in the perfect supercell, with a search for lower electronic states, in our DFT code (576 atoms): 87 s on one H200.", "dielectric-dependent r²SCAN hybrid single point of the defect in the perfect supercell, with a search for lower electronic states, in our DFT code (576 atoms): 124 s on one H100.", "dielectric-dependent r²SCAN hybrid single point of the host alone in the perfect supercell, with a search for lower electronic states, in our DFT code (576 atoms): 114 s on one H200."]}